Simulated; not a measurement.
{"formula": "RbLiTiSe3", "space_group": "C2/c", "property": "electric field gradients and quadrupole couplings", "method": {"name": "r²SCAN+rVV10", "program": "dft", "known_error": "In our tests on 74 crystals, 83 quadrupole couplings of various elements lay typically 10% from the measured ones, and within 25% four times in five, though small ones can be far off."}, "notes": ["The gradients are for atoms at rest. Vzz is the tensor's principal value of largest size. A coupling is the size of eQVzz/h, for the isotope's tabulated quadrupole moment Q (Stone, IAEA, INDC(NDS)-0833, 2021). A site's number counts its element's sites in the structure's order."], "caution": "Some of these results are doubtful; see the notes after them.", "values": {"sites": {"Rb": {"Vzz_1e21_V_per_m2": 2.74, "asymmetry": 0.63, "isotope": "87Rb", "quadrupole_coupling_size_MHz": 8.84, "highest_NQR_line_MHz": 4.71}, "Li": {"Vzz_1e21_V_per_m2": -0.044, "asymmetry": 0.88, "isotope": "7Li", "quadrupole_coupling_size_MHz": 0.042, "highest_NQR_line_MHz": 0.024}, "Ti": {"Vzz_1e21_V_per_m2": 0.97, "asymmetry": 0.5, "Vzz_axis": "at 90° to its shortest bond (to Se)", "isotope": "49Ti", "quadrupole_coupling_size_MHz": 5.8, "highest_NQR_line_MHz": 1.21}, "Se1": {"Vzz_1e21_V_per_m2": 1.2, "asymmetry": 0.8}, "Se2": {"Vzz_1e21_V_per_m2": -5.12, "asymmetry": 0.52}}}, "structure": {"cell": {"a": 7.032, "b": 13.041, "c": 6.858, "beta": 99.84}, "sites": [["Rb", "4e", 0, 0.2445, 0.25], ["Li", "4e", 0, 0.9297, 0.25], ["Ti", "4e", 0, 0.5567, 0.25], ["Se", "4e", 0, 0.7348, 0.25], ["Se", "8f", 0.2395, 0.4707, 0.5067]], "relaxed_in": "r²SCAN+rVV10", "starting_structure": "a calculated one, made by putting other elements into a structure from the Materials Project or the Crystallography Open Database and relaxing it with the learned potential PET-OMat"}, "ground_state": {"method": "r²SCAN+rVV10", "program": "dft", "energy_above_hull_meV_per_atom": 17, "magnetic_order": "none"}, "notes_on_the_results": {"notes": ["Where the asymmetry is near 1, Vzz's sign and axis say little.", "The remaining notes are on the crystal's structure and ground state.", "At its size, the gap in r²SCAN+rVV10 is typically 20 to 40% too narrow, by our tests, and can be under half the real one."]}, "run_times": {"this_property": ["r²SCAN+rVV10 single point with electric field gradients (12 atoms, 135 k-points): 13 s on 16 vCPUs (AMD EPYC)."]}}